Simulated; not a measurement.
{"formula": "BeSnAs2", "space_group": "I-42d", "property": "surface energy and band edges", "of": {"face": "(1 1 2)", "terminations": ["As, with As at 0.34 Å and BeSn at 0.98 Å beneath it as cut", "BeSn, with As at 0.64 Å beneath it as cut"]}, "method": {"name": "r²SCAN on a slab", "program": "dft"}, "notes": ["The cut breaks 3.7 Be–As (2.28 Å) and 3.7 Sn–As (2.62 Å) bonds per nm², for the two new faces together.", "The slab's two sides differ, so its energy and stress are their means, and any pair of numbers is in the order of the terminations.", "The slab is bare and stoichiometric. A learned potential (PET-OMat) chose its cut.", "The values leave out spin–orbit coupling.", "The remaining notes are on the crystal's structure and ground state.", "With spin–orbit coupling a gap in r²SCAN is usually too narrow, so it needn't be nearer the real one than the gap without."], "caution": "Some of these results are doubtful; see the notes after them.", "structure": {"cell": {"a": 5.613, "c": 11.295}, "sites": [["Be", "4a", 0, 0, 0], ["Sn", "4b", 0, 0, 0.5], ["As", "8d", 0.1974, 0.25, 0.125]], "relaxed_in": "r²SCAN", "starting_structure": "a calculated one from the Materials Project", "slab": {"atoms": 48, "thickness_A": 19.5, "surface_cell": {"a": 6.9, "b": 7.94, "gamma": 90.0}}}, "values": {"mean_surface_energy_J_per_m2": null, "ionisation_energy_eV": null, "electron_affinity_eV": null}, "ground_state": {"method": "r²SCAN", "program": "dft", "energy_above_hull_meV_per_atom": 0, "magnetic_order": "none"}, "notes_on_the_results": {"notes": ["As cut, the slab has an electric field inside, from a polar cut or from charge that passes between its sides, and it wasn't relaxed. Another termination of this face needn't have one. Such a field tilts a slab's levels, and makes its energy depend on its thickness. So its figures are unreliable, and none is given as a value.", "The remaining notes are on the crystal's structure and ground state.", "At its size, the gap in r²SCAN is typically 20 to 40% too narrow, by our tests, and can be under half the real one."], "on_the_method": {"known_error": "None applies, since it gives no value."}}, "run_times": {"this_property": ["The learned potential PET-OMat, first guess at the structure, which DFT may not use (8 atoms): 7 s on 4 vCPUs (Intel Xeon).", "The learned potential PET-OMat, screening and relaxations of candidate slabs, 4 runs (at most 128 atoms): from 51 s (1 face) to 4.2 min (13 faces) on 16 vCPUs, summing to 7.2 min.", "r²SCAN relaxation in a fixed cell, 12 runs (cell with vacuum): from 18 s (24 atoms, 9 k-points, 5 steps) to 3.9 min (64 atoms, 24 k-points, 5 steps) on 16 vCPUs (AMD EPYC), summing to 15 min.", "r²SCAN single point, 25 runs: from 7 s (16 atoms, 90 k-points) to 4.0 min (48 atoms, 48 k-points, cell with vacuum) on 16 vCPUs, summing to 27 min.", "r²SCAN single point, 9 runs: from 8 s (8 atoms, 60 k-points) to 2.1 min (8 atoms, 1,040 k-points) on 4 vCPUs (AMD EPYC), summing to 5.8 min.", "r²SCAN single point with band energies, 3 runs (cell with vacuum): from 63 s (40 atoms, 25 k-points, bands at 20 k-points) to 2.5 min (64 atoms, 15 k-points, bands at 18 k-points) on 16 vCPUs (AMD EPYC), summing to 5.9 min.", "r²SCAN single point with band energies (8 atoms, 75 k-points, bands at 1 k-point): 5 s on 4 vCPUs (AMD EPYC).", "HSE06 single point with band energies, 2 runs (8 atoms, 75 k-points, bands at 1 k-point): 15 to 20 s each on 16 vCPUs (AMD EPYC).", "HSE06 single point, 4 runs (cell with vacuum): from 6.3 min (24 atoms, 9 k-points) to 38 min (48 atoms, 6 k-points) on 16 vCPUs (AMD EPYC), summing to 84 min.", "HSE06 single point, unfinished (48 atoms, 6 k-points, cell with vacuum): 5.0 h on 16 vCPUs (AMD EPYC).", "Together these used 118 vCPU-hours.", "These runs were for 7 cuts of its faces together."]}}